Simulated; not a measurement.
{"material": "amorphous Si₇₄N₂₆ at 2.586 g/cm³", "family": "covalent amorphous films", "design": {"base": "Si", "second": "N", "second_percent": 26, "third": null, "third_percent": 0, "fourth": null, "fourth_percent": 0, "packing": 101}, "nominal_atomic_percent": {"N": 26.0, "Si": 74.0}, "method": "One cell of this glass, which learned potentials quenched from the melt and DFT then relaxed. One cell's values scatter about the glass's. Springs hindered gas molecules from forming while it was hot, and where there is Si they also hinder any O from bonding to C or H. The density is an input. So fast a quench leaves far more dangling bonds than a real film has, and the composition may really crystallise or unmix. VASP then calculated the cells in r²SCAN+rVV10 at one k-point, without spin. A cell counts as relaxed if no force is over 0.15 eV/Å. A learned potential proposes how the ions follow a strain or a field, and directions in which it slides are pinned. That can leave one cell's modulus a fifth too high. The moduli are Voigt's averages, an upper bound. Neighbours are counted within 0.4 Å of the sum of their covalent radii but not across four-membered rings, and their means are over the atoms other than hydrogen. The mean bond length averages each kind of bond's median, and leaves out bonds to hydrogen. The formation energy is from the elements' crystals and molecules, whose runs had their own cutoff and k-meshes, with no correction. The electrons' responses are plain r²SCAN's. The spectrum is of independent electrons on a finer mesh, with the empty bands raised by HSE06's shift. The index is at 633 nm, from ε∞ in a finite field, with that spectrum's dispersion. A defect's absorption can pull a cell's index below √ε∞.", "check_against_measurements": {"summary": "Against measurements on deposited films, at their measured densities, this method's mean error, and its root-mean-square error in a change, were: Young's modulus 15% high and 31% (9 cases, and 4 with no value); index 31% high and 76% (10 cases, and 7 with no value); dielectric constant κ 4% low and 23% (13 cases, and 1 with no value). Over amorphous materials of all sorts, they were 1% high and 2% for 50 bond lengths, and 1% high and 13% for 53 coordination numbers. The index did no better than predicting no change. No formation energy or thermal conductivity was compared.", "properties": {"Young's modulus": {"bar": "missed, with an error in a change of 31%, against a bar of 22% and 143% for predicting no change", "least_change_taken_as_resolved": "37%"}, "dielectric constant κ": {"bar": "missed, with an error in a change of 23%, against a bar of 15% and 40% for predicting no change", "least_change_taken_as_resolved": "27%"}, "mean bond length": {"bar": "missed, with an error in a change of 2.7% among films, against a bar of 2% and 22% for predicting no change", "least_change_taken_as_resolved": "4%"}, "mean coordination number": {"bar": "missed, with an error in a change of 13% (15% among films), against a bar of 10% and 69% for predicting no change", "least_change_taken_as_resolved": "17%"}}, "failed": {"refractive index": "an error in a change of 76%, against a bar of 3.5% and 18% for predicting no change"}}, "atoms_in_the_cell": {"N": 26, "Si": 74}, "density_g_per_cm3": 2.586, "youngs_modulus_gpa": 142.712, "mean_coordination": 3.72, "mean_bond_length_angstrom": 2.099, "formation_energy_ev_per_atom": -0.242, "pressure_gpa": 0.487, "bulk_modulus_gpa": 93.586, "shear_modulus_gpa": 57.275, "hse06_gap_between_levels_at_gamma_ev": 0.676, "failures": ["It gave no response to a field. The electrons didn't reach self-consistency."], "structure_from_the_learned_potential": {"cubic_cell_side_angstrom": 11.618, "positions_angstrom": {"N": [[6.259, 8.701, 4.799], [5.177, 0.178, 9.981], [7.081, 4.651, 1.538], [4.81, 9.22, 2.582], [2.234, 11.423, 2.747], [2.991, 7.071, 2.454], [3.726, 10.696, 0.475], [3.775, 7.719, 4.965], [4.107, 0.786, 7.356], [3.571, 3.492, 8.359], [6.031, 2.438, 8.72], [5.061, 3.336, 2.872], [4.018, 10.733, 4.883], [3.142, 4.774, 4.246], [1.709, 0.326, 6.182], [8.932, 1.966, 9.04], [4.886, 0.497, 2.523], [6.053, 2.07, 0.515], [6.99, 0.405, 7.679], [4.927, 3.118, 5.822], [5.376, 6.41, 3.077], [6.883, 4.639, 4.558], [7.84, 3.004, 6.646], [3.165, 1.849, 4.281], [6.494, 10.855, 0.592], [6.055, 4.874, 7.472]], "Si": [[1.517, 4.452, 3.509], [5.46, 0.799, 8.411], [8.038, 10.855, 6.935], [0.611, 8.589, 10.439], [8.292, 8.714, 2.314], [0.55, 9.281, 1.002], [1.908, 1.943, 5.604], [10.499, 2.088, 8.232], [6.841, 7.506, 3.66], [10.334, 4.877, 10.655], [7.159, 5.981, 8.279], [8.704, 1.064, 10.532], [10.25, 1.523, 0.736], [9.624, 7.131, 1.332], [9.522, 2.968, 6.11], [3.694, 2.483, 6.96], [0.093, 5.787, 7.74], [6.569, 3.692, 0.131], [0.103, 8.426, 4.135], [9.521, 2.063, 4.007], [0.825, 0.963, 11.506], [1.774, 10.342, 9.317], [7.897, 9.817, 0.34], [2.406, 3.515, 9.692], [10.476, 5.138, 5.906], [2.29, 6.468, 7.88], [8.631, 6.929, 6.616], [2.663, 5.285, 11.155], [6.448, 3.902, 6.086], [4.793, 2.043, 1.686], [9.776, 9.832, 3.699], [8.049, 4.777, 10.238], [8.002, 8.255, 10.146], [3.92, 7.512, 6.701], [2.462, 9.219, 7.41], [2.128, 10.921, 1.098], [10.726, 3.828, 1.109], [10.684, 11.019, 1.863], [0.44, 8.966, 6.316], [0.246, 2.478, 4.096], [5.738, 7.19, 11.475], [10.497, 7.903, 7.713], [11.555, 6.063, 4.006], [3.597, 0.311, 3.648], [7.558, 2.029, 8.011], [9.816, 10.656, 10.524], [2.667, 2.394, 0.269], [5.21, 3.986, 8.725], [5.8, 7.904, 8.029], [10.202, 7.276, 10.67], [0.281, 11.136, 5.546], [4.587, 8.453, 9.915], [1.299, 7.525, 2.335], [8.228, 5.796, 4.467], [9.145, 9.601, 8.582], [3.252, 11.164, 6.444], [2.506, 7.284, 10.031], [0.646, 0.25, 3.32], [5.07, 10.655, 1.574], [4.538, 7.605, 1.839], [6.43, 0.66, 11.168], [4.107, 3.276, 4.313], [0.136, 3.876, 9.097], [3.707, 6.378, 3.875], [7.693, 6.054, 0.582], [9.829, 5.304, 2.729], [4.951, 5.057, 10.819], [4.653, 9.195, 4.356], [6.146, 4.68, 2.961], [7.11, 8.829, 6.308], [0.042, 0.26, 9.423], [1.462, 4.185, 1.209], [3.946, 10.62, 10.378], [9.593, 0.011, 5.28]]}}, "structure_relaxed_by_dft": {"cubic_cell_side_angstrom": 11.618, "positions_angstrom": {"N": [[6.264, 8.679, 4.779], [5.239, 0.173, 9.953], [7.057, 4.619, 1.548], [4.813, 9.231, 2.56], [2.241, 11.429, 2.716], [2.927, 7.18, 2.409], [3.755, 10.72, 0.46], [3.768, 7.736, 4.937], [4.14, 0.813, 7.321], [3.547, 3.434, 8.418], [6.032, 2.444, 8.707], [4.97, 3.333, 2.823], [4.03, 10.752, 4.853], [3.109, 4.818, 4.214], [1.738, 0.346, 6.155], [8.927, 2.023, 9.035], [4.886, 0.503, 2.506], [6.028, 2.034, 0.505], [7.03, 0.422, 7.652], [4.846, 3.16, 5.832], [5.308, 6.427, 3.01], [6.702, 4.618, 4.532], [7.801, 3.071, 6.642], [3.141, 1.857, 4.27], [6.535, 10.828, 0.57], [5.977, 4.88, 7.502]], "Si": [[1.474, 4.493, 3.518], [5.49, 0.809, 8.383], [8.061, 10.854, 6.91], [0.62, 8.602, 10.176], [8.291, 8.668, 2.272], [0.468, 9.338, 0.777], [1.892, 1.963, 5.575], [10.487, 2.111, 8.206], [6.804, 7.507, 3.597], [10.295, 4.739, 10.714], [7.139, 5.975, 8.274], [8.711, 1.141, 10.544], [10.273, 1.471, 0.763], [9.574, 6.976, 1.419], [9.494, 3.078, 6.125], [3.657, 2.489, 6.967], [0.211, 5.867, 7.92], [6.577, 3.639, 0.127], [0.047, 8.264, 4.219], [9.5, 2.123, 4.044], [0.843, 0.968, 11.501], [1.915, 10.448, 9.283], [7.933, 9.761, 0.261], [2.408, 3.478, 9.772], [10.435, 5.318, 6.202], [2.451, 6.264, 7.884], [8.573, 6.763, 6.532], [2.593, 5.326, 11.163], [6.366, 3.927, 6.097], [4.749, 2.03, 1.655], [9.778, 9.768, 3.71], [8.019, 4.727, 10.226], [8.128, 8.099, 10.111], [3.915, 7.526, 6.678], [2.59, 9.276, 7.407], [2.145, 10.92, 1.071], [10.693, 3.767, 1.188], [10.685, 10.971, 1.873], [0.577, 8.981, 6.327], [0.233, 2.475, 4.057], [5.692, 7.144, 11.435], [11.023, 8.138, 8.176], [11.437, 5.93, 4.216], [3.599, 0.324, 3.629], [7.561, 2.066, 7.994], [9.749, 10.701, 10.358], [2.661, 2.407, 0.322], [5.185, 3.978, 8.762], [5.803, 7.908, 7.968], [10.261, 7.115, 10.82], [0.317, 11.13, 5.547], [4.636, 8.473, 9.874], [1.404, 8.024, 2.373], [8.043, 5.756, 4.463], [9.146, 9.483, 8.525], [3.289, 11.19, 6.425], [2.566, 7.289, 9.968], [0.655, 0.232, 3.319], [5.104, 10.665, 1.564], [4.527, 7.641, 1.792], [6.466, 0.648, 11.153], [4.064, 3.297, 4.298], [0.168, 3.844, 9.146], [3.655, 6.423, 3.83], [7.636, 6.017, 0.556], [9.749, 5.154, 2.873], [4.879, 4.992, 10.889], [4.665, 9.213, 4.342], [6.052, 4.668, 2.916], [7.148, 8.819, 6.285], [0.08, 0.264, 9.407], [1.428, 4.206, 1.234], [4.008, 10.639, 10.369], [9.648, 0.012, 5.298]]}}, "run_times": ["melt and quenches on learned NEPs in LAMMPS, and an anneal on PET-MAD-S 1.6, 6 runs (100 atoms): 4,450 to 7,091 s each on 4 vCPUs (AMD EPYC).", "r²SCAN+rVV10 relaxation in VASP, 6 runs (100 atoms): 409 to 1,230 s each on 16 vCPUs (AMD EPYC, Intel Xeon).", "r²SCAN response to a field in VASP, 3 runs (100 atoms): 723 to 2,934 s each on 16 vCPUs (AMD EPYC, Intel Xeon).", "r²SCAN+rVV10 force constants in VASP, 3 runs (100 atoms): 553 to 1,034 s each on 16 vCPUs (AMD EPYC, Intel Xeon).", "r²SCAN+rVV10 elastic constants in VASP, 6 runs (100 atoms): 902 to 1,538 s each on 16 vCPUs (AMD EPYC, Intel Xeon).", "HSE06 levels in VASP, 4 runs (100 atoms): 100 to 149 s each on 16 vCPUs (AMD EPYC, Intel Xeon).", "r²SCAN optical spectrum in VASP, 4 runs (100 atoms): 441 to 725 s each on 16 vCPUs (AMD EPYC, Intel Xeon).", "r²SCAN response to a field in VASP, with no result: 4,595 s on 16 vCPUs (AMD EPYC)."]}